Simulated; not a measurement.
{"material": "MoSi₂N₄ on HfNI", "family": "stacked monolayers of unlike semiconductors", "design": {"first": "HfNI", "second": "MoSi2N4"}, "what": "The band offsets of one monolayer on another. The barrier for an electron is the second sheet's conduction edge less the first's, and for a hole the first's valence edge less the second's. Where a sheet's two faces are of different elements, the one named last faces the other sheet. A polar sheet's free structure may be given either way up. No sheet's stability was tested. Structures are Cartesian, in Å.", "method": "Each free sheet is relaxed in r²SCAN+rVV10 within its structure type, after a rough relaxation in PBEsol. Its band edges against the vacuum are HSE06's, with r²SCAN's shift by spin–orbit coupling. A slightly strained common cell, relaxed in r²SCAN+rVV10, adds the dipole that joining makes. It stands for a twisted or incommensurate stack, on which the spacing and binding depend. The sheets' mixing of states and screening of each other are left out, as are excitons, and an alloy is one ordered cell. All is in VASP, without spin polarisation.", "check_against_measurements": {"summary": "No barrier for electrons was scored against a measurement in this family. Five between dichalcogenides of Mo, W or Pt were missed by 0.07 eV on average (Baranowski 2017, Li 2021, Catanzaro 2023, Zhao 2024, Zhang 2025). The one that was found for another sheet, from MoS₂ into BN, is converted from two measurements for holes that disagree (Xing 2020, Huberich 2026), and the calculation is 1.3 eV under their mean. The barrier for holes failed its check, mostly through doubtful measurements that it missed by up to 2.8 eV, as from WSe₂ into SnS₂ (Zribi 2019). It was 0.4 to 0.5 eV too small into BN from three dichalcogenides (Ulstrup 2019, Sushko 2020, Magorrian 2022), and 0.4 too large from MoSe₂ into PbI₂ (Xiao 2020). From WS₂ into GaS it is 0.97 eV, against 0.58 for stoichiometric GaS and 0.92 for a sulphur-poor film (Lu 2021). The least change below is a guess from those misses. No binding energy was checked.", "properties": {"barrier for electrons": {"bar": "unchecked", "least_change_taken_as_resolved": "0.6 eV"}}, "failed": {"barrier for holes": "an error in a change of 1.12 eV, against a bar of 0.35 and 1.07 for predicting no change, mostly through three doubtful measurements among nine"}}, "caution": "Some of these results are doubtful; see the notes after them.", "first": {"name": "HfNI", "formula": "HfNI", "structure_type": "like β-ZrNCl", "edges_against_the_facing_vacuum_eV": {"r2SCAN": {"valence": -5.295, "conduction": -4.023}, "HSE06": {"valence": -5.589, "conduction": -3.805}, "HSE06_with_spin_orbit_shift": {"valence": -5.179, "conduction": -3.813}}, "edges_in_this_cell's_zone": ["Γ", "K"], "gap_eV": 1.367, "least_direct_gap_eV": 2.448, "vacuum_rise_from_far_to_facing_side_eV": 0.0, "before_relaxing": {"symbols": ["I", "Hf", "N", "N", "Hf", "I"], "cell": [[3.62, 0.0, 0.0], [-1.81, 3.135012, 0.0], [0.0, 0.0, 21.151908]], "positions": [[1.81, 1.045004, 7.0], [0.0, 0.0, 9.275954], [-0.0, 2.090008, 9.725954], [0.0, 0.0, 11.425954], [-0.0, 2.090008, 11.875954], [1.81, 1.045004, 14.151908]]}, "relaxed": {"symbols": ["I", "Hf", "N", "N", "Hf", "I"], "cell": [[3.686929, 0.0, 0.0], [-1.843465, 3.192975, 0.0], [0.0, 0.0, 20.91939]], "positions": [[1.843465, 1.064325, 7.0], [0.0, -0.0, 9.194117], [0.0, 2.12865, 9.592948], [0.0, -0.0, 11.326442], [0.0, 2.12865, 11.725273], [1.843465, 1.064325, 13.91939]]}}, "second": {"name": "MoSi2N4", "formula": "MoSi2N4", "structure_type": "seven planes, like MoSi₂N₄", "edges_against_the_facing_vacuum_eV": {"r2SCAN": {"valence": -5.444, "conduction": -3.516}, "HSE06": {"valence": -5.892, "conduction": -3.493}, "HSE06_with_spin_orbit_shift": {"valence": -5.893, "conduction": -3.497}}, "edges_in_this_cell's_zone": ["Γ", "K"], "gap_eV": 2.396, "least_direct_gap_eV": 2.538, "vacuum_rise_from_far_to_facing_side_eV": -0.0, "before_relaxing": {"symbols": ["N", "Si", "N", "Mo", "N", "Si", "N"], "cell": [[2.9484, 0.0, 0.0], [-1.4742, 2.553389, 0.0], [0.0, 0.0, 21.283563]], "positions": [[1.4742, 0.85113, 7.0], [0.0, 1.70226, 7.643982], [0.0, 1.70226, 9.463982], [0.0, 0.0, 10.641782], [0.0, 1.70226, 11.819581], [0.0, 1.70226, 13.639581], [1.4742, 0.85113, 14.283563]]}, "relaxed": {"symbols": ["N", "Si", "N", "Mo", "N", "Si", "N"], "cell": [[2.891217, 0.0, 0.0], [-1.445609, 2.503867, 0.0], [0.0, 0.0, 20.957404]], "positions": [[1.445609, 0.834622, 7.0], [0.0, 1.669245, 7.495911], [0.0, 1.669245, 9.231317], [0.0, -0.0, 10.478702], [0.0, 1.669245, 11.726088], [0.0, 1.669245, 13.461494], [1.445609, 0.834622, 13.957404]]}}, "alignment": "type I, with both carriers lowest in HfNI", "barriers_from_first_into_second_eV": {"electron": 0.243, "hole": 0.786}, "stack": {"principal_strains": [[0.0189, 0.0189], [-0.0178, -0.0178]], "spacing_A": 3.518, "rigid_binding_meV_per_A2": 18.03, "rise_of_second_sheet_by_the_dipole_eV": -0.073, "before_relaxing": {"symbols": ["I", "Hf", "N", "N", "Hf", "I", "I", "Hf", "N", "N", "Hf", "I", "I", "Hf", "N", "N", "Hf", "I", "I", "Hf", "N", "N", "Hf", "I", "N", "Si", "N", "Mo", "N", "Si", "N", "N", "Si", "N", "Mo", "N", "Si", "N", "N", "Si", "N", "Mo", "N", "Si", "N", "N", "Si", "N", "Mo", "N", "Si", "N", "N", "Si", "N", "Mo", "N", "Si", "N", "N", "Si", "N", "Mo", "N", "Si", "N", "N", "Si", "N", "Mo", "N", "Si", "N"], "cell": [[7.512913, 0.0, 0.0], [-3.756457, 6.506375, 0.0], [0.0, 0.0, 31.206794]], "positions": [[1.878229, 1.084396, 7.0], [0.0, 0.0, 9.194117], [-0.0, 2.168792, 9.592948], [0.0, 0.0, 11.326442], [-0.0, 2.168792, 11.725273], [1.878229, 1.084396, 13.91939], [-0.0, 4.337583, 7.0], [-1.878229, 3.253187, 9.194117], [-1.878229, 5.421979, 9.592948], [-1.878229, 3.253187, 11.326442], [-1.878229, 5.421979, 11.725273], [-0.0, 4.337583, 13.91939], [5.634685, 1.084396, 7.0], [3.756456, 0.0, 9.194117], [3.756456, 2.168792, 9.592948], [3.756456, 0.0, 11.326442], [3.756456, 2.168792, 11.725273], [5.634685, 1.084396, 13.91939], [3.756456, 4.337583, 7.0], [1.878228, 3.253187, 9.194117], [1.878228, 5.421979, 9.592948], [1.878228, 3.253187, 11.326442], [1.878228, 5.421979, 11.725273], [3.756456, 4.337583, 13.91939], [4.066456, 2.338792, 24.206794], [4.603092, 0.789655, 23.710883], [4.603092, 0.789655, 21.975477], [5.676366, 2.028964, 20.728092], [4.603092, 0.789655, 19.480706], [4.603092, 0.789655, 17.7453], [4.066456, 2.338792, 17.24939], [1.919909, 4.197756, 24.206794], [2.456546, 2.648619, 23.710883], [2.456546, 2.648619, 21.975477], [3.529819, 3.887928, 20.728092], [2.456546, 2.648619, 19.480706], [2.456546, 2.648619, 17.7453], [1.919909, 4.197756, 17.24939], [1.383273, 1.40931, 24.206794], [-1.836548, 6.366547, 23.710883], [-1.836548, 6.366547, 21.975477], [2.993183, 1.099482, 20.728092], [-1.836548, 6.366547, 19.480706], [-1.836548, 6.366547, 17.7453], [1.383273, 1.40931, 17.24939], [-0.226638, 6.056721, 24.206794], [0.309999, 4.507583, 23.710883], [0.309999, 4.507583, 21.975477], [1.383272, 5.746893, 20.728092], [0.309999, 4.507583, 19.480706], [0.309999, 4.507583, 17.7453], [-0.226638, 6.056721, 17.24939], [-0.763274, 3.268274, 24.206794], [-0.226637, 1.719137, 23.710883], [-0.226637, 1.719137, 21.975477], [0.846636, 2.958446, 20.728092], [-0.226637, 1.719137, 19.480706], [-0.226637, 1.719137, 17.7453], [-0.763274, 3.268274, 17.24939], [6.213002, 0.479828, 24.206794], [2.993182, 5.437065, 23.710883], [2.993182, 5.437065, 21.975477], [0.31, 0.17, 20.728092], [2.993182, 5.437065, 19.480706], [2.993182, 5.437065, 17.7453], [6.213002, 0.479828, 17.24939], [4.603092, 5.127238, 24.206794], [5.139729, 3.578101, 23.710883], [5.139729, 3.578101, 21.975477], [-1.299911, 4.81741, 20.728092], [5.139729, 3.578101, 19.480706], [5.139729, 3.578101, 17.7453], [4.603092, 5.127238, 17.24939]]}, "relaxed": {"symbols": ["I", "Hf", "N", "N", "Hf", "I", "I", "Hf", "N", "N", "Hf", "I", "I", "Hf", "N", "N", "Hf", "I", "I", "Hf", "N", "N", "Hf", "I", "N", "Si", "N", "Mo", "N", "Si", "N", "N", "Si", "N", "Mo", "N", "Si", "N", "N", "Si", "N", "Mo", "N", "Si", "N", "N", "Si", "N", "Mo", "N", "Si", "N", "N", "Si", "N", "Mo", "N", "Si", "N", "N", "Si", "N", "Mo", "N", "Si", "N", "N", "Si", "N", "Mo", "N", "Si", "N"], "cell": [[7.512913, 0.0, 0.0], [-3.756457, 6.506375, 0.0], [0.0, 0.0, 31.38131]], "positions": [[1.878192, 1.084654, 7.000119], [-9.8e-05, 1.5e-05, 9.176577], [-0.000171, 2.168774, 9.562265], [-0.000347, 0.000178, 11.282747], [-0.000135, 2.169032, 11.667096], [1.88104, 1.082163, 13.841166], [-4.3e-05, 4.33774, 7.000143], [5.634542, 3.253542, 9.176551], [-1.878521, 5.422486, 9.562192], [5.635158, 3.254189, 11.282131], [-1.877941, 5.422633, 11.66745], [0.001979, 4.33868, 13.84394], [5.634759, 1.084548, 7.000141], [3.756605, 0.000137, 9.17607], [3.756616, 2.169084, 9.562423], [3.757137, -0.000644, 11.280757], [3.756618, 2.168624, 11.66766], [5.63141, 1.087871, 13.842382], [3.756507, 4.337792, 7.0], [1.878299, 3.253397, 9.176458], [1.878602, 5.421858, 9.562146], [1.877521, 3.253079, 11.281997], [1.87795, 5.4218, 11.667642], [3.755046, 4.33612, 13.844209], [4.06657, 2.33908, 24.380601], [4.602891, 0.789578, 23.863763], [4.603038, 0.789688, 22.132199], [5.675974, 2.029106, 20.869309], [4.6024, 0.789833, 19.606812], [4.602628, 0.789032, 17.874468], [4.066047, 2.338214, 17.355835], [1.919796, 4.197558, 24.38131], [2.456696, 2.648518, 23.863653], [2.456577, 2.649396, 22.132262], [3.530185, 3.88783, 20.869423], [2.45718, 2.649525, 19.607481], [2.457109, 2.649226, 17.875596], [1.92024, 4.197643, 17.357135], [1.383243, 1.40918, 24.380527], [-1.836562, 6.366561, 23.863305], [-1.836651, 6.366596, 22.132024], [2.993184, 1.099982, 20.869459], [-1.83582, 6.366792, 19.608438], [-1.835925, 6.366888, 17.87725], [1.381762, 1.410114, 17.368369], [-0.226452, 6.056707, 24.381022], [0.309571, 4.507248, 23.863608], [0.309554, 4.507825, 22.13194], [1.382954, 5.746976, 20.868881], [0.309785, 4.508028, 19.605959], [0.309661, 4.506974, 17.873396], [-0.227063, 6.056719, 17.356662], [-0.763224, 3.267909, 24.381059], [-0.226614, 1.719127, 23.863007], [-0.226526, 1.719265, 22.131657], [0.846746, 2.959076, 20.869137], [-0.227188, 1.719657, 19.610104], [-0.227708, 1.718551, 17.87967], [-0.763865, 3.266126, 17.359408], [6.213155, 0.479632, 24.380444], [2.992916, 5.436606, 23.863534], [2.993206, 5.436929, 22.131965], [0.310109, 0.169912, 20.869593], [2.993398, 5.435804, 19.608543], [2.993969, 5.435406, 17.8774], [6.214335, 0.477909, 17.365872], [-2.910048, 5.127494, 24.380924], [5.140087, 3.578505, 23.863486], [5.140378, 3.578377, 22.131845], [-1.299857, 4.817439, 20.868746], [5.139221, 3.577605, 19.60642], [5.139513, 3.577417, 17.87414], [-2.908285, 5.128227, 17.361766]]}}, "notes_on_the_results": {"warnings": ["One barrier is too near zero for this method to settle the type of alignment."]}, "run_times": ["r²SCAN+rVV10 relaxation of a free sheet in VASP, on 9×9 k-points (6 atoms): 476 s on 16 vCPUs (Intel Xeon).", "r²SCAN and HSE06 bands of a free sheet in VASP, on 12×12 k-points (6 atoms): 1,284 s on 16 vCPUs (AMD EPYC).", "r²SCAN bands of a free sheet with spin–orbit coupling in VASP, on 24×24 k-points (6 atoms): 400 s on 16 vCPUs (AMD EPYC).", "r²SCAN+rVV10 relaxation of a free sheet in VASP, on 11×11 k-points (7 atoms): 274 s on 16 vCPUs (AMD EPYC).", "r²SCAN and HSE06 bands of a free sheet in VASP, on 18×18 k-points (7 atoms): 652 s on 16 vCPUs (AMD EPYC).", "r²SCAN bands of a free sheet with spin–orbit coupling in VASP, on 36×36 k-points (7 atoms): 865 s on 16 vCPUs (AMD EPYC).", "r²SCAN+rVV10 search for the stack's spacing in VASP, on 3×3 k-points (73 atoms): 2,047 s on 16 vCPUs (AMD EPYC).", "r²SCAN+rVV10 relaxation of the stack in VASP, on 3×3 k-points (73 atoms): 2,183 s on 16 vCPUs (AMD EPYC).", "r²SCAN+rVV10 energy and dipole of the stack in VASP, on 3×3 k-points (73 atoms): 928 s on 16 vCPUs (AMD EPYC).", "r²SCAN+rVV10 energy and dipole of the stack's lower sheet in VASP, on 3×3 k-points (24 atoms): 295 s on 16 vCPUs (AMD EPYC).", "r²SCAN+rVV10 energy and dipole of the stack's upper sheet in VASP, on 3×3 k-points (49 atoms): 608 s on 16 vCPUs (AMD EPYC)."]}